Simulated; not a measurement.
{"material": "amorphous SiO₂/largely crystalline HfO₂ with an oxide layer of 75% Ga and 25% Ti", "family": "dipole layers between amorphous silica and largely crystalline hafnia", "design": {"dopant": "Ga", "codopant": "Ti", "share": 25}, "added_cations_1e14_per_cm2": {"Ga": 5.44, "Ti": 1.81}, "method": "Learned potentials made this structure. NEP89 quenched the two films, and PET-MAD relaxed them, and then, with every mass set to 25 u, melted the middle of the stack at 5000 K, held it at 3200 K for 4.5 ps, cooled it to 1400 K in 9 ps and then to 100 K, and relaxed it. r²SCAN at 500 eV (PAW, Γ point, dipole correction) then relaxed it for up to 12 steps, towards 0.12 eV/Å. Atoms tagged 0 stayed where the potentials put them, and those tagged 2 moved as one body. The undoped stacks' and crystalline oxides' values were calculated beforehand in the DFT code, with the same PAW files. A threshold shift is the vacuum step of a blank, which is the same stack with a layer of HfO₂, less this stack's.", "check_against_measurements": "This method missed its check: for six elements, differences between mean shifts were 0.32 V off, where 0.25 was allowed and predicting no change gives 0.44. That supports a large change's direction, and not its size. The other quantities are unchecked. No measured shift was compared for Ga. Measured with Ti alone, in other stacks: about +0.25 V for 1 nm of its oxide (Maeng et al., Applied Physics Letters 96, 082905, 2010).", "limits": "There is no silicon channel, gate metal or fixed charge, and the layer was put at the interface by hand. The potentials have no explicit long-range electrostatics. PET-MAD's energies favour large dipoles more than r²SCAN's do, so it probably exaggerates differences between layers. The slab's free faces can set its gap. The melt's height is fixed by an assumed volume for each oxide, which the added thickness mostly repeats.", "note": "This is one small glass. Its step scatters from glass to glass by 0.6 to 1.2 V, depending on the layer, so only the mean of many is a prediction. A state's shares are as the DFT code divides it among the atoms, and another division would give other shares.", "zero_of_the_shifts": "The blank only adds HfO₂ to HfO₂, which should shift nothing, yet its vacuum step lies 0.26 ± 0.05 V from that of the stack with no layer, for an unknown cause. So the zero of these shifts is unsure by about that much, and those from the blank were mostly more negative than the measured ones.", "threshold_shift_of_all_cells_V": {"mean": 0.077, "standard_error": 0.066, "cells": 128, "mean_from_the_stack_with_no_layer": 0.342}, "r2SCAN": {"vacuum_step_hafnia_less_silica_eV": -1.702, "slab_gap_eV": 3.644, "highest_filled_state_shares": {"O": 0.94, "Si": 0.02, "Hf": 0.02, "Ga": 0.01, "Ti": 0.0}, "lowest_empty_state_shares": {"O": 0.19, "Si": 0.01, "Hf": 0.01, "Ga": 0.01, "Ti": 0.78}, "threshold_shift_V": -0.203, "largest_force_left_eV_per_angstrom": 0.083, "dopants": {"Ga": {"effective_coordination_number": 4.14, "oxygen_bond_angstrom": 1.863, "share_of_its_oxygens_on_Si": 0.35, "share_of_its_oxygens_on_Hf": 0.61}, "Ti": {"effective_coordination_number": 3.97, "oxygen_bond_angstrom": 1.818, "share_of_its_oxygens_on_Si": 0.57, "share_of_its_oxygens_on_Hf": 0.29}}, "Si_O_Si_bridges": 41, "oxygens_on_one_Si": 14, "O_O_bonds": 0}, "structure_from_the_learned_potentials": {"cell_angstrom": [10.5, 10.5, 29.0], "elements": "O O O O O Si O Si O O O O Si O Si O Si O Si O O O O Si O Si Si Si O Si O O O Si O Si Si O Si Si O O Si O O Si O Si O O O O O O O Si Si O O O O Si O O O O O O Si O O Si O Hf O O O O Hf Hf O O Hf O O Hf O O Hf O Hf O O O O O Hf O Hf O O O O O O O Hf O O O Hf Hf Hf O O Hf O Hf Hf O O O Hf Hf Hf O O O O O O Hf Hf Hf O O Hf O O O O O O Hf O O O O Ga O Ga O O O Ti Ga O Ga O Ga Ga O O Ti O", "tags": "000101110101011001100000000101101110000000101101110011000101111110111101122221211211221121212222121122221221211221121212221111222112111211111212111111111111111111111", "positions_angstrom": [[1.98, 3.914, 8.052], [7.871, 2.614, 8.17], [5.545, 5.747, 6.674], [3.372, 5.379, 10.135], [4.013, 0.08, 6.094], [0.171, 2.698, 13.473], [5.901, 5.045, 10.586], [8.841, 5.195, 13.563], [9.98, 6.447, 5.292], [7.458, 1.224, 13.324], [4.756, 4.007, 8.442], [5.682, 1.573, 15.301], [0.583, 4.335, 8.782], [6.711, 9.307, 10.292], [3.26, 8.324, 10.998], [0.914, 9.46, 9.032], [7.845, 2.907, 6.555], [8.358, 4.402, 10.106], [1.976, 0.084, 9.606], [8.814, 4.104, 6.034], [8.344, 1.584, 5.72], [6.611, 7.559, 8.351], [1.002, 4.284, 5.639], [5.262, 9.753, 6.71], [1.362, 9.98, 6.518], [8.335, 0.04, 6.242], [10.143, 5.045, 6.133], [8.558, 0.896, 12.136], [5.351, 8.254, 6.087], [2.938, 8.276, 14.151], [9.962, 1.427, 12.753], [2.798, 0.661, 8.346], [6.428, 8.2, 12.716], [7.446, 8.544, 11.529], [3.001, 9.851, 10.605], [9.176, 7.733, 5.931], [5.084, 4.227, 6.872], [10.095, 8.07, 7.228], [2.203, 3.553, 6.464], [0.196, 9.522, 7.583], [6.27, 3.27, 6.304], [4.989, 9.603, 8.297], [7.132, 0.922, 14.921], [9.394, 0.018, 7.497], [8.389, 1.76, 10.714], [4.566, 4.316, 10.016], [2.123, 1.965, 6.159], [2.038, 5.833, 10.888], [7.845, 7.034, 10.906], [4.078, 3.009, 10.871], [6.756, 10.362, 6.581], [8.835, 9.25, 5.313], [1.964, 7.419, 10.63], [8.539, 9.746, 11.922], [10.26, 2.956, 8.955], [2.582, 0.539, 6.746], [6.294, 7.138, 6.804], [4.575, 7.826, 10.194], [7.734, 7.048, 6.123], [4.07, 9.212, 14.81], [0.754, 5.986, 15.254], [7.425, 5.43, 10.987], [7.59, 5.057, 12.555], [2.104, 5.492, 12.461], [1.414, 1.322, 10.457], [10.331, 5.324, 7.735], [8.317, 4.961, 15.069], [0.812, 5.022, 10.219], [8.704, 2.888, 9.548], [8.315, 1.22, 15.986], [3.7, 4.014, 6.056], [5.711, 8.557, 9.292], [9.434, 6.754, 13.487], [1.914, 7.359, 22.18], [5.411, 0.676, 23.708], [0.163, 0.99, 21.881], [5.41, 3.483, 23.645], [8.984, 4.847, 19.356], [8.914, 2.109, 22.175], [4.274, 2.832, 15.95], [7.037, 5.17, 17.665], [1.911, 0.677, 23.703], [3.75, 3.764, 19.578], [2.383, 1.955, 16.645], [5.415, 8.736, 23.654], [5.414, 7.36, 22.184], [3.653, 7.658, 18.122], [8.932, 10.159, 19.735], [3.664, 10.025, 23.279], [1.941, 7.583, 20.069], [0.165, 10.027, 23.277], [7.099, 7.559, 18.147], [3.663, 0.991, 21.887], [8.914, 5.924, 23.705], [5.409, 5.923, 23.707], [7.167, 8.768, 21.702], [1.775, 0.928, 18.261], [0.163, 6.243, 21.885], [8.833, 0.961, 17.94], [5.396, 7.619, 20.048], [1.912, 5.923, 23.701], [3.663, 6.244, 21.885], [1.91, 3.484, 23.64], [7.163, 6.244, 21.892], [3.284, 6.754, 14.691], [3.657, 3.513, 21.69], [0.161, 4.772, 23.27], [4.509, 2.747, 17.91], [0.163, 8.764, 21.699], [1.914, 4.874, 19.926], [0.193, 3.64, 19.494], [3.659, 4.773, 23.271], [5.412, 2.109, 22.178], [8.947, 2.433, 20.01], [3.682, 5.168, 18.055], [7.164, 10.026, 23.283], [5.355, 2.404, 20.147], [1.912, 2.108, 22.172], [7.238, 9.044, 19.608], [1.916, 8.734, 23.649], [8.912, 3.485, 23.644], [0.158, 3.514, 21.687], [1.998, 6.275, 18.49], [5.341, 6.368, 18.442], [0.151, 8.946, 19.542], [7.46, 9.913, 17.702], [7.161, 3.518, 21.692], [7.163, 0.994, 21.894], [8.915, 8.736, 23.657], [5.25, 4.432, 15.491], [0.165, 10.211, 17.873], [7.161, 4.774, 23.276], [7.204, 3.603, 19.523], [3.692, 9.076, 19.581], [8.887, 7.566, 19.953], [8.918, 0.677, 23.704], [8.864, 6.47, 18.195], [2.002, 2.34, 19.793], [0.746, 4.684, 17.67], [5.522, 4.905, 19.81], [1.858, 10.041, 19.814], [3.672, 8.767, 21.698], [1.725, 2.766, 12.954], [8.914, 7.363, 22.185], [6.963, 9.748, 14.996], [3.39, 8.254, 12.59], [0.08, 2.63, 15.061], [1.341, 8.528, 14.42], [5.687, 8.548, 14.294], [9.048, 7.651, 16.248], [5.323, 1.176, 18.68], [0.038, 2.272, 17.947], [0.234, 7.331, 18.19], [5.562, 10.144, 19.746], [10.349, 7.456, 14.873], [1.059, 3.289, 16.401], [3.712, 0.18, 18.231], [6.712, 5.392, 15.748], [9.978, 4.142, 13.079], [2.464, 2.427, 11.374], [7.433, 8.588, 16.413], [6.254, 7.276, 15.642], [2.622, 3.998, 15.304], [2.209, 5.394, 14.277], [7.058, 1.997, 18.315]]}, "structure_after_r2SCAN": {"cell_angstrom": [10.5, 10.5, 29.0], "elements": "O O O O O Si O Si O O O O Si O Si O Si O Si O O O O Si O Si Si Si O Si O O O Si O Si Si O Si Si O O Si O O Si O Si O O O O O O O Si Si O O O O Si O O O O O O Si O O Si O Hf O O O O Hf Hf O O Hf O O Hf O O Hf O Hf O O O O O Hf O Hf O O O O O O O Hf O O O Hf Hf Hf O O Hf O Hf Hf O O O Hf Hf Hf O O O O O O Hf Hf Hf O O Hf O O O O O O Hf O O O O Ga O Ga O O O Ti Ga O Ga O Ga Ga O O Ti O", "tags": "000101110101011001100000000101101110000000101101110011000101111110111101122221211211221121212222121122221221211221121212221111222112111211111212111111111111111111111", "positions_angstrom": [[1.98, 3.914, 8.052], [7.871, 2.614, 8.17], [5.545, 5.747, 6.674], [3.436, 5.362, 10.112], [4.013, 0.08, 6.094], [0.482, 2.495, 13.373], [5.986, 5.082, 10.615], [9.221, 4.988, 13.37], [9.98, 6.447, 5.292], [7.871, 0.961, 13.334], [4.756, 4.007, 8.442], [6.31, 1.141, 15.416], [0.583, 4.335, 8.782], [6.75, 9.252, 10.315], [3.318, 8.306, 11.008], [0.914, 9.46, 9.032], [7.845, 2.907, 6.555], [8.389, 4.324, 10.096], [1.987, 0.067, 9.601], [8.814, 4.104, 6.034], [8.344, 1.584, 5.72], [6.611, 7.559, 8.351], [1.002, 4.284, 5.639], [5.262, 9.753, 6.71], [1.362, 9.98, 6.518], [8.335, 0.04, 6.242], [10.143, 5.045, 6.133], [8.885, 0.726, 12.059], [5.351, 8.254, 6.087], [3.41, 7.967, 14.136], [10.328, 1.163, 12.687], [2.798, 0.661, 8.346], [6.73, 8.057, 12.694], [7.632, 8.456, 11.436], [2.988, 9.829, 10.626], [9.176, 7.733, 5.931], [5.084, 4.227, 6.872], [10.095, 8.07, 7.228], [2.203, 3.553, 6.464], [0.196, 9.522, 7.583], [6.27, 3.27, 6.304], [4.989, 9.603, 8.297], [7.739, 0.541, 14.92], [9.394, 0.018, 7.497], [8.579, 1.674, 10.718], [4.669, 4.342, 10.012], [2.123, 1.965, 6.159], [2.102, 5.797, 10.874], [8.012, 6.972, 10.777], [4.272, 3.007, 10.863], [6.756, 10.362, 6.581], [8.835, 9.25, 5.313], [2.008, 7.396, 10.718], [8.799, 9.604, 11.732], [10.26, 2.956, 8.955], [2.582, 0.539, 6.746], [6.294, 7.138, 6.804], [4.58, 7.812, 10.134], [7.734, 7.048, 6.123], [4.554, 8.818, 14.882], [1.31, 5.548, 15.137], [7.541, 5.405, 10.968], [7.838, 5.059, 12.531], [2.24, 5.361, 12.411], [1.479, 1.359, 10.411], [10.331, 5.324, 7.735], [8.897, 4.736, 14.923], [0.848, 5.04, 10.2], [8.74, 2.827, 9.542], [9.011, 0.824, 15.879], [3.7, 4.014, 6.056], [5.731, 8.562, 9.287], [9.986, 6.461, 13.296], [2.727, 7.0, 22.078], [6.224, 0.317, 23.606], [0.976, 0.63, 21.779], [6.223, 3.124, 23.544], [9.769, 4.483, 19.241], [9.727, 1.75, 22.073], [4.912, 2.466, 15.878], [7.791, 4.804, 17.569], [2.724, 0.317, 23.601], [4.534, 3.422, 19.493], [3.042, 1.557, 16.459], [6.228, 8.377, 23.552], [6.228, 7.001, 22.082], [4.446, 7.31, 18.032], [9.727, 9.811, 19.64], [4.477, 9.665, 23.177], [2.734, 7.231, 19.961], [0.978, 9.667, 23.175], [7.884, 7.192, 18.094], [4.476, 0.631, 21.786], [9.727, 5.564, 23.603], [6.222, 5.563, 23.605], [7.98, 8.409, 21.6], [2.559, 0.569, 18.148], [0.976, 5.883, 21.784], [9.608, 0.592, 17.825], [6.188, 7.272, 19.962], [2.725, 5.563, 23.599], [4.476, 5.884, 21.783], [2.723, 3.124, 23.538], [7.976, 5.885, 21.79], [3.81, 6.391, 14.438], [4.47, 3.153, 21.588], [0.974, 4.413, 23.168], [5.186, 2.376, 17.833], [0.976, 8.404, 21.597], [2.692, 4.53, 19.838], [0.984, 3.275, 19.385], [4.472, 4.414, 23.17], [6.225, 1.749, 22.076], [9.745, 2.077, 19.912], [4.471, 4.821, 17.978], [7.978, 9.667, 23.182], [6.152, 2.042, 20.039], [2.725, 1.749, 22.07], [8.033, 8.695, 19.528], [2.73, 8.375, 23.547], [9.725, 3.125, 23.542], [0.971, 3.155, 21.585], [2.781, 5.912, 18.39], [6.124, 6.02, 18.365], [0.947, 8.59, 19.435], [8.267, 9.532, 17.618], [7.974, 3.158, 21.59], [7.976, 0.634, 21.792], [9.728, 8.376, 23.555], [5.91, 4.046, 15.425], [0.953, 9.853, 17.773], [7.974, 4.414, 23.174], [7.997, 3.246, 19.425], [4.484, 8.724, 19.476], [9.693, 7.21, 19.862], [9.731, 0.318, 23.603], [9.649, 6.113, 18.108], [2.774, 1.982, 19.681], [1.55, 4.309, 17.577], [6.318, 4.544, 19.719], [2.648, 9.688, 19.708], [4.485, 8.407, 21.596], [2.038, 2.682, 12.883], [9.728, 7.003, 22.083], [7.564, 9.371, 14.973], [3.644, 8.235, 12.565], [0.532, 2.534, 14.967], [1.838, 8.178, 14.532], [6.186, 8.214, 14.378], [9.704, 7.257, 16.169], [6.098, 0.83, 18.55], [0.79, 1.916, 17.825], [1.009, 6.973, 18.074], [6.358, 9.796, 19.62], [10.905, 7.026, 14.754], [1.725, 2.921, 16.248], [4.491, -0.179, 18.121], [7.33, 5.047, 15.7], [10.145, 3.788, 12.813], [2.672, 2.361, 11.258], [8.11, 8.206, 16.352], [6.835, 6.93, 15.67], [3.281, 3.636, 15.179], [2.731, 4.992, 14.125], [7.838, 1.641, 18.219]]}, "run_times": ["melt and quench of 2 cells with the learned potential PET-MAD, 64 runs (165 atoms): 2,139 to 5,651 s each on 4 vCPUs (AMD EPYC, Intel Xeon).", "r²SCAN relaxation, 128 runs (165 atoms): 107 to 778 s each on 16 vCPUs (AMD EPYC, Intel Xeon).", "HSE06 single point, 4 runs (165 atoms): 545 to 797 s each on 16 vCPUs (AMD EPYC)."]}